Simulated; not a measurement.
{"formula": "Bi2MgPtO6", "space_group": "P2_1/c", "property": "phonon spectrum", "method": {"name": "harmonic phonons by finite displacements in r²SCAN", "program": "The DFT code for the forces and phonopy 4.13 for the interpolation, with our own scripts for the force constants and sums", "known_error": "In our tests of r²SCAN on insulators without moments, the highest optical frequency at Γ, without any longitudinal shift, was typically 1.3% from the measured one (91 crystals) and the entropy at 298 K 1.2% (62), with nine in ten within about 6 and 4%, but one soft polar mode was 30% too low."}, "notes": ["The force constants are from frozen waves at 8 distinct wavevectors, on a superlattice that is at least 11 Å across.", "The LO–TO splitting is from Born charges and ε∞ found by perturbation theory with r²SCAN.", "The sums over the modes are given whether or not the crystal survives to each temperature, and leave out anharmonicity and thermal expansion.", "An instability between the calculated wavevectors could be missed, as could a weak one to a uniform strain.", "The Debye temperature is that of a Debye spectrum with the same mean frequency, and can lie far from the usual one, which rests on the sound waves.", "The dispersion's lines are in the reciprocal axes of the conventional cell, and run from Γ up to the wave that doubles the primitive cell. A point with * is interpolated, which is least sure for the lowest branches, and can make a real mode imaginary. At ζ = 0 the longitudinal modes have their shift for that direction.", "Wavevectors q are in the reciprocal axes of the conventional cell.", "The vibrations are calculated without spin–orbit coupling, which can shift them with such heavy atoms.", "The remaining notes are on the crystal's structure and ground state.", "In our tests on compounds of Rh, Ir, Pd, Pt or Au with oxygen or a halogen, the gap in r²SCAN was typically 30 to 50% narrower than HSE06's, which may itself be too wide.", "With spin–orbit coupling a gap in r²SCAN is usually too narrow, so it needn't be nearer the real one than the gap without."], "values": {"has_imaginary_modes": false, "highest_frequency_cm-1": 641, "optical_frequencies_at_gamma_cm-1": [67, 77, 77, 81, 98, 100, 111, 111, 115, 117, 129, 138, 142, 154, 161, 228, 261, 262, 270, 273, 274, 279, 282, 287, 291, 294, 312, 320, 320, 321, 329, 340, 353, 355, 356, 358, 363, 366, 380, 394, 399, 404, 460, 471, 473, 527, 531, 551, 556, 572, 573, 582, 591, 596, 604, 636, 639], "frequencies_at_zone_boundary_cm-1": {"q = (0, 0, 1/2)": [52, 52, 55, 55, 66, 66, 89, 89, 108, 108, 112, 112, 121, 121, 145, 145, 169, 169, 240, 240, 258, 258, 269, 269, 275, 275, 293, 293, 299, 299, 322, 322, 342, 342, 352, 352, 356, 356, 371, 371, 382, 382, 399, 399, 437, 437, 480, 480, 531, 531, 560, 560, 572, 572, 588, 588, 629, 629, 637, 637], "q = (1/2, 1/2, 1/2)": [59, 59, 70, 70, 84, 84, 86, 86, 97, 97, 116, 116, 128, 128, 135, 135, 175, 175, 228, 228, 248, 248, 252, 252, 275, 275, 279, 279, 304, 304, 332, 332, 339, 339, 353, 353, 363, 363, 367, 367, 382, 382, 415, 415, 455, 455, 456, 456, 541, 541, 556, 556, 586, 586, 587, 587, 597, 597, 639, 639], "q = (0, 1/2, 1/2)": [60, 60, 66, 66, 76, 76, 88, 88, 103, 103, 108, 108, 126, 126, 161, 161, 170, 170, 202, 202, 240, 240, 275, 275, 292, 292, 299, 299, 317, 317, 329, 329, 335, 335, 336, 336, 361, 361, 369, 369, 375, 375, 392, 392, 462, 462, 478, 478, 514, 514, 534, 534, 583, 583, 607, 607, 634, 634, 637, 637], "q = (0, 1/2, 0)": [60, 60, 62, 62, 74, 74, 92, 92, 100, 100, 113, 113, 141, 141, 144, 144, 169, 169, 210, 210, 241, 241, 267, 267, 284, 284, 292, 292, 300, 300, 325, 325, 343, 343, 354, 354, 363, 363, 369, 369, 377, 377, 398, 398, 460, 460, 478, 478, 520, 520, 569, 569, 582, 582, 585, 585, 618, 618, 640, 640], "q = (1/2, 0, 1/2)": [65, 65, 73, 73, 79, 79, 94, 94, 99, 99, 107, 107, 127, 127, 134, 134, 174, 174, 216, 216, 238, 238, 258, 258, 271, 271, 303, 303, 311, 311, 322, 322, 331, 331, 340, 340, 355, 355, 364, 364, 380, 380, 421, 421, 448, 448, 477, 477, 522, 522, 568, 568, 582, 582, 600, 600, 606, 606, 639, 639], "q = (1/2, 1/2, 0)": [66, 66, 68, 68, 76, 76, 88, 88, 98, 98, 110, 110, 131, 131, 146, 146, 173, 173, 210, 210, 233, 233, 264, 264, 271, 271, 297, 297, 302, 302, 318, 318, 341, 341, 353, 353, 363, 363, 368, 368, 382, 382, 413, 413, 445, 445, 468, 468, 545, 545, 556, 556, 565, 565, 591, 591, 628, 628, 630, 630], "q = (1/2, 0, 0)": [68, 70, 71, 74, 85, 87, 91, 94, 94, 96, 96, 101, 119, 125, 143, 160, 179, 183, 185, 219, 226, 241, 254, 265, 270, 277, 302, 302, 305, 309, 310, 323, 332, 333, 344, 348, 350, 358, 358, 363, 375, 379, 404, 423, 455, 456, 486, 494, 521, 525, 529, 539, 593, 596, 599, 603, 627, 630, 632, 634]}, "dispersion_cm-1": {"(ζ, 0, 0)": {"ζ = 0": [0, 0, 0, 67, 77, 77, 81, 98, 100, 111, 115, 117, 120, 132, 138, 154, 161, 173, 228, 261, 262, 270, 274, 279, 281, 283, 287, 291, 294, 312, 320, 320, 325, 329, 340, 354, 355, 356, 358, 363, 380, 394, 399, 400, 438, 460, 473, 480, 529, 531, 556, 572, 573, 579, 591, 597, 604, 616, 636, 639], "ζ = 1/4*": [42, 47, 67, 69, 74, 76, 92, 96, 101, 104, 108, 113, 125, 126, 145, 145, 162, 169, 220, 233, 237, 259, 271, 272, 276, 284, 287, 292, 303, 304, 316, 322, 328, 331, 344, 345, 357, 360, 368, 369, 382, 388, 389, 412, 446, 460, 472, 487, 525, 528, 547, 553, 583, 585, 595, 600, 619, 623, 635, 638], "ζ = 1/2": [68, 70, 71, 74, 85, 87, 91, 94, 94, 96, 96, 101, 119, 125, 143, 160, 179, 183, 185, 219, 226, 241, 254, 265, 270, 277, 302, 302, 305, 309, 310, 323, 332, 333, 344, 348, 350, 358, 358, 363, 375, 379, 404, 423, 455, 456, 486, 494, 521, 525, 529, 539, 593, 596, 599, 603, 627, 630, 632, 634]}, "(0, ζ, 0)": {"ζ = 0": [0, 0, 0, 68, 77, 77, 81, 98, 100, 111, 115, 117, 129, 138, 142, 150, 158, 163, 228, 261, 265, 270, 273, 274, 280, 282, 287, 291, 294, 312, 320, 321, 329, 335, 346, 353, 355, 358, 363, 366, 375, 394, 397, 404, 440, 465, 471, 473, 527, 545, 551, 572, 573, 582, 583, 591, 604, 623, 636, 639], "ζ = 1/4*": [35, 39, 52, 66, 75, 79, 84, 96, 98, 106, 114, 124, 127, 135, 150, 154, 155, 162, 228, 231, 245, 257, 265, 279, 284, 286, 290, 292, 294, 304, 322, 325, 341, 343, 347, 348, 358, 360, 364, 369, 376, 387, 396, 402, 446, 470, 471, 477, 523, 532, 556, 574, 577, 582, 584, 589, 609, 622, 639, 640], "ζ = 1/2": [60, 60, 62, 62, 74, 74, 92, 92, 100, 100, 113, 113, 141, 141, 144, 144, 169, 169, 210, 210, 241, 241, 267, 267, 284, 284, 292, 292, 300, 300, 325, 325, 343, 343, 354, 354, 363, 363, 369, 369, 377, 377, 398, 398, 460, 460, 478, 478, 520, 520, 569, 569, 582, 582, 585, 585, 618, 618, 640, 640]}, "(0, 0, ζ)": {"ζ = 0": [0, 0, 0, 67, 77, 77, 81, 98, 101, 111, 115, 117, 118, 138, 139, 154, 161, 168, 228, 261, 262, 270, 273, 274, 279, 282, 287, 294, 298, 312, 320, 320, 329, 340, 347, 355, 356, 358, 359, 364, 380, 388, 394, 399, 421, 460, 473, 488, 531, 531, 556, 568, 572, 573, 591, 597, 604, 628, 636, 639], "ζ = 1/4*": [27, 29, 42, 68, 70, 72, 85, 92, 105, 109, 113, 114, 119, 133, 140, 151, 164, 170, 230, 254, 261, 266, 266, 275, 277, 278, 286, 293, 305, 310, 312, 323, 335, 346, 346, 355, 356, 360, 363, 364, 378, 390, 393, 401, 425, 453, 474, 486, 531, 531, 557, 565, 572, 573, 589, 591, 616, 632, 635, 639], "ζ = 1/2": [52, 52, 55, 55, 66, 66, 89, 89, 108, 108, 112, 112, 121, 121, 145, 145, 169, 169, 240, 240, 258, 258, 269, 269, 275, 275, 293, 293, 299, 299, 322, 322, 342, 342, 352, 352, 356, 356, 371, 371, 382, 382, 399, 399, 437, 437, 480, 480, 531, 531, 560, 560, 572, 572, 588, 588, 629, 629, 637, 637]}}, "density_of_states": {"bin_width_cm-1": 40, "percent_of_modes": [1, 9, 11, 7, 3, 4, 9, 9, 11, 10, 2, 6, 1, 6, 6, 7, 1]}, "mean_frequency_cm-1": 317, "mean_frequency_by_element_cm-1": {"Bi": 103, "Mg": 304, "Pt": 199, "O": 410}, "debye_temperature_of_the_mean_frequency_K": 608, "widest_gap_cm-1": 18, "branch_groups": [{"branches": 48, "range_cm-1": [0, 496], "kinetic_energy_percent": {"O": 51, "Bi": 25, "Mg": 12, "Pt": 11}}, {"branches": 12, "range_cm-1": [514, 641], "kinetic_energy_percent": {"O": 94}}], "zero_point_energy_meV_per_atom": 59.0, "vibrational_free_energy_meV_per_atom": {"50 K": 59, "100 K": 56, "200 K": 45, "298 K": 26, "600 K": -70, "1000 K": -254}, "vibrational_entropy_J_per_K_mol_atoms": {"50 K": 2.1, "100 K": 6.4, "200 K": 15.1, "298 K": 22.4, "600 K": 37.8, "1000 K": 50.1}, "isochoric_heat_capacity_J_per_K_mol_atoms": {"50 K": 4.0, "100 K": 8.9, "200 K": 16.3, "298 K": 20.0, "600 K": 23.5, "1000 K": 24.4}, "isochoric_specific_heat_at_298_K_J_per_g_K": 0.273, "mean_on_site_force_constant_N_per_m": {"Bi": 174, "Mg": 142, "Pt": 677, "O": 178}, "rms_displacement_along_one_axis_at_298_K_Å": {"Bi": 0.075, "Mg": 0.077, "Pt": 0.055, "O": 0.082}, "rms_displacement_along_one_axis_at_0_K_Å": {"Bi": 0.031, "Mg": 0.05, "Pt": 0.025, "O": 0.056}, "rms_displacement_by_axis_at_298_K_Å": {"Bi": {"a": 0.074, "b": 0.075, "c": 0.075}, "Mg": {"a": 0.08, "b": 0.076, "c": 0.076}, "Pt": {"a": 0.052, "b": 0.057, "c": 0.055}, "O": {"a": 0.08, "b": 0.082, "c": 0.083}}}, "structure": {"cell": {"a": 5.541, "b": 5.76, "c": 9.509, "beta": 123.99}, "sites": [["Bi", "4e", 0.2332, 0.0658, 0.7281], ["Mg", "2a", 0, 0, 0], ["Pt", "2d", 0.5, 0, 0.5], ["O", "4e", 0.1632, 0.0387, 0.2563], ["O", "4e", 0.2076, 0.6806, 0.0215], ["O", "4e", 0.3447, 0.2259, 0.0615]], "relaxed_in": "r²SCAN", "starting_structure": "a calculated one from the Alexandria database"}, "ground_state": {"method": "r²SCAN", "program": "dft", "energy_above_hull_meV_per_atom": 20, "magnetic_order": "none"}, "notes_on_the_results": {"notes": ["The optical frequencies at Γ are without the shift of the longitudinal modes, which takes none above the highest.", "The zone's boundary is listed only where a wave doubles the cell. The softest mode there has 69% of its kinetic energy on Bi and 20% on Pt, and moves the atoms mostly along a. Bi moves furthest."]}, "run_times": {"this_property": ["r²SCAN single point (20 atoms, 96 k-points): 58 s on 4 vCPUs (Intel Xeon).", "r²SCAN single point, 144 runs: from 7 s (20 atoms, 96 k-points) to 2.4 min (40 atoms, 48 k-points) on 16 vCPUs, summing to 87 min.", "r²SCAN DFPT permittivity and Born charges with their ground state (20 atoms, 60 k-points, further k-points of its own for the field's response): 19 s on 16 vCPUs (AMD EPYC).", "phonopy, phonon spectrum and thermal properties from given force constants (20 atoms): 7 s on 4 vCPUs (AMD EPYC).", "phonopy, phonon density of states from given force constants (20 atoms): 4 s on 4 vCPUs (AMD EPYC).", "phonopy, phonon dispersion from given force constants (20 atoms): 3 s on 4 vCPUs (AMD EPYC).", "Together these used 23 vCPU-hours."]}}